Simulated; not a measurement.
{"formula": "Ag3AsS4", "space_group": "Pmn2_1", "property": "Pockels effect", "method": {"name": "r²SCAN perturbation theory for χ⁽²⁾, the Raman tensors, the Born charges and the vibrations at Γ, in a clamped cell at 0 K and at low optical frequency", "program": "The DFT code, with our own scripts for combining those by Veithen, Gonze and Ghosez's formula", "known_error": "In our tests on three crystals whose gaps in r²SCAN are under 1.5 eV, CdSe's r was 0.9 times the measured one, GaAs's 1.4 times, and CuCl's had the wrong sign."}, "notes": ["r is in Voigt's notation, with x, y and z along a, b and c. Symmetry gives the entries that aren't listed, and all change sign in the inverted crystal.", "Each largest value is over all polarisations of the light and directions of the field. The field's sense, which isn't given, is the one that makes r positive, and its parts' signs follow that.", "A field E changes the refractive index n by −n³rE/2.", "The remaining notes are on the crystal's structure and ground state.", "r²SCAN puts Cu's and Ag's filled d levels too high, so such a compound's gap is typically 0.6 to 1.1 eV too narrow, and can close."], "caution": "Some of these results are doubtful; see the notes after them.", "values": {"largest_r_pm_per_V": 6.48, "largest_n3r_pm_per_V": 136, "largest_n3r_over_the_permittivity_along_the_field_pm_per_V": 13.2, "of_the_largest_r": {"light_polarised": "along c", "field": "along c", "electrons_part_pm_per_V": 4.2, "ions_part_pm_per_V": 2.28, "clamped_permittivity_along_the_field": 10.3, "vibrations_that_give_most": [{"frequency_cm-1": 236, "part_pm_per_V": 1.0, "kinetic_energy": "87% on S"}, {"frequency_cm-1": 373, "part_pm_per_V": -0.95, "kinetic_energy": "68% on S and 32% on As"}, {"frequency_cm-1": 119, "part_pm_per_V": 0.65, "kinetic_energy": "38% on As, 32% on Ag and 30% on S"}]}, "r_pm_per_V": {"r33": 6.48, "r23": -3.25, "r42": -3.09, "r13": -3.01, "r51": -1.83}, "electrons_parts_pm_per_V": {"r33": 4.2, "r23": -2.44, "r42": -2.38, "r13": -0.69, "r51": -0.66}, "ions_parts_pm_per_V": {"r33": 2.28, "r23": -0.81, "r42": -0.71, "r13": -2.32, "r51": -1.16}, "refractive_indices_for_light_polarised": {"along a": 2.714, "along b": 2.719, "along c": 2.756}}, "structure": {"cell": {"a": 7.818, "b": 6.987, "c": 6.613}, "sites": [["Ag", "2a", 0, 0.1499, 0], ["Ag", "4b", 0.2326, 0.3091, 0.4593], ["As", "2a", 0, 0.8141, 0.4786], ["S", "2a", 0, 0.1026, 0.6098], ["S", "2a", 0, 0.8133, 0.1478], ["S", "4b", 0.2293, 0.6589, 0.5833]], "relaxed_in": "r²SCAN", "starting_structure": "a measured one from the Crystallography Open Database"}, "ground_state": {"method": "r²SCAN", "program": "dft", "energy_above_hull_meV_per_atom": 0, "magnetic_order": "none"}, "notes_on_the_results": {"notes": ["The electrons' response keeps r²SCAN's own gap, which is about 0.9 eV on its k-mesh, though a mesh can miss the band edges. The cell is clamped, as above its acoustic resonances, so the part that a piezoelectric strain adds is left out.", "The product n³r is largest for about the same light and field as r.", "The ratio of n³r to the clamped permittivity along the field is largest for about the same light and field as r.", "The k-points, the basis and the real-space grids leave an error of up to about 10% of the largest entry of χ⁽²⁾ or of the Raman tensors. That is the program's own bound, whose part from the k-points was 2 to 25 times the true error in our tests."]}, "run_times": {"this_property": ["r²SCAN DFPT Raman tensors and χ⁽²⁾ with their ground state (16 atoms, 48 k-points, 8×8×8 k-mesh for the field's response in a reduced basis): 85 min on 16 vCPUs (AMD EPYC).", "r²SCAN DFPT Γ-point phonons, permittivity and Born charges with their ground state (16 atoms, 72 k-points, 1,200-point k-mesh for the field's response in a reduced basis): 36 min on 16 vCPUs (Intel Xeon).", "Together these used 32 vCPU-hours."]}}